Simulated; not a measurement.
{"formula": "La3ZnAlS7", "space_group": "P6_3", "property": "point defect", "of": {"defect": "S vacancy", "site": ["S", "6c", 0.1037, 0.5831, 0.2723]}, "method": {"name": "HSE06 supercell at one k-point, with the atoms held where r²SCAN left them after a search in PBEsol, and corrected for its size", "program": "VASP 6.6.1, with our DFT code for the band gap and the permittivities, and pydefect 0.10.1 for the correction", "known_error": "Seven anion vacancies' levels were 0.5 eV from measured ones on average."}, "notes": ["Only the nearest neighbours are listed, so longer bonds may be left out.", "The remaining notes are on the crystal's structure and ground state.", "The gap in r²SCAN is typically 20 to 30% too narrow, by our tests."], "caution": "Some of these results are doubtful; see the notes after them.", "values": {"host_band_gap_eV": 3.31, "stable_charges": [2, 0], "further_charges_may_be_stable": true, "transition_levels": [{"charges": "+2/0", "above_valence_band_eV": 2.13, "below_conduction_band_eV": 1.18}]}, "structure": {"cell": {"a": 10.277, "c": 6.118}, "sites": [["La", "6c", 0.1377, 0.3752, 0], ["Zn", "2a", 0, 0, 0.0635], ["Al", "2b", "1/3", "2/3", 0.4189], ["S", "2b", "1/3", "2/3", 0.7827], ["S", "6c", 0.0927, 0.2486, 0.5334], ["S", "6c", 0.1037, 0.5831, 0.2723]], "relaxed_in": "r²SCAN", "starting_structure": "a calculated one from the Materials Project"}, "ground_state": {"method": "r²SCAN", "program": "our DFT code", "energy_above_hull_meV_per_atom": 7, "magnetic_order": "none"}, "notes_on_the_results": {"notes": ["Charges from +2 to 0 were calculated, in a supercell of 48 atoms whose images lie 10.3 Å apart. There, at one mean-value k-point, away from Γ, VASP relaxed eight defect structures with PBEsol, and then, with r²SCAN, the best at each charge that the defect held. A relaxation stops, often at its first step in the second functional, once it is predicted to gain under 4 meV more in the first or 8 meV in the second, and that gain is counted. One that runs out of steps may have up to 50 meV left. The size correction (after Kumagai and Oba) uses a static permittivity of 14.9 to 16.4 by axis. Of three sites it is on the one that is lowest at a charge of +2, by 0.55 and 1.00 eV in PBEsol. Its other charges were started only there, and on another site its levels may differ.", "VASP then ran HSE06 on three of the defect's structures and on the perfect cell, with the atoms held. Those are the states that were stable in r²SCAN or might become so, and the hybrid hasn't tested any other charge. The valence-band top is the perfect cell's highest level, moved by r²SCAN's step from its k-point to the true top, and the gap of 3.3 eV is HSE06's by our DFT code.", "As the Fermi level rises through the gap, the defect's charge seems to go from +2 to 0. (+2/0) lies 2.13 eV above the valence-band top and 1.18 eV below the conduction-band bottom. It takes more than one electron at once (negative U), and there the charge +1 lies 0.14 eV higher. No negative state was found to be stable in the gap.", "Counting from the valence-band top, the study from r²SCAN's energies, in the same gap, has (+2/0) at 2.11 eV.", "At a charge of +2, one Al atom nearby moves 1.1 Å away from the site, and then has 4 S at 2.18 to 2.49 Å. At a charge of 0, its nearest Al (at first 2.25 Å away) moves about 0.35 Å inwards.", "Much of the conduction-band bottom lies on La, whose 4f levels r²SCAN misplaces, so the defect's levels are less sure than usual. No run was made at a negative charge, since the search stops where PBEsol shows no level of the defect's own for more electrons, so such a state isn't ruled out.", "The study in r²SCAN has these doubts, which the hybrid hasn't tested. A separate search, for the crystal's doping limits, found this defect lower, with a formation energy at the valence-band top of 3.88 eV at a charge of −1 and 6.57 eV at −2, though perhaps on another site. So a stable charge or a level may be missing or wrong here.", "HSE06 often makes so wide a gap too narrow, by a few tenths of an eV or, in the widest, by over 2 eV, so levels may lie further from one edge or both than is given, and one just inside the true gap may be missed.", "The remaining notes are on the crystal's structure and ground state.", "The crystal's relaxation moved far from the starting structure."]}, "run_times": {"this_property": ["Our DFT code, r²SCAN single point (24 atoms, 36 k-points): 20 s on 4 vCPUs (AMD EPYC).", "Our DFT code, HSE06 single point with band energies (24 atoms, 36 k-points, bands at 4 k-points): 4.5 min on 32 vCPUs (AMD EPYC).", "Our DFT code, r²SCAN single point with band energies (24 atoms, 45 k-points, bands at 4 k-points): 27 s on 4 vCPUs (AMD EPYC).", "Our DFT code, r²SCAN DFPT Γ-point phonons, permittivity and Born charges with their ground state (24 atoms, 45 k-points, further k-points of its own for the field's response): 2.3 min on 16 vCPUs (AMD EPYC).", "pydefect, finite-size charge corrections, 10 runs: 2 to 3 s each on 4 vCPUs (AMD EPYC), summing to 25 s.", "Its runs, timed or not, include those on the perfect crystal, and the semilocal search for the defect's structures."]}}